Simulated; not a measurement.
{"material": "amorphous SiO₂/largely crystalline HfO₂ with an oxide layer of 50% Be and 50% Ce", "family": "dipole layers between amorphous silica and largely crystalline hafnia", "design": {"dopant": "Be", "codopant": "Ce", "share": 50}, "added_cations_1e14_per_cm2": {"Be": 3.63, "Ce": 3.63}, "method": "Learned potentials made this structure. NEP89 quenched the two films, and PET-MAD relaxed them, and then, with every mass set to 25 u, melted the middle of the stack at 5000 K, held it at 3200 K for 4.5 ps, cooled it to 1400 K in 9 ps and then to 100 K, and relaxed it. r²SCAN at 500 eV (PAW, Γ point, dipole correction) then relaxed it for up to 12 steps, towards 0.12 eV/Å. Atoms tagged 0 stayed where the potentials put them, and those tagged 2 moved as one body. The undoped stacks' and crystalline oxides' values were calculated beforehand in the DFT code, with the same PAW files. A threshold shift is the vacuum step of a blank, which is the same stack with a layer of HfO₂, less this stack's.", "check_against_measurements": "This method missed its check: for six elements, differences between mean shifts were 0.32 V off, where 0.25 was allowed and predicting no change gives 0.44. That supports a large change's direction, and not its size. The other quantities are unchecked. No measured shift was compared for Be. No measured shift was compared for Ce.", "limits": "There is no silicon channel, gate metal or fixed charge, and the layer was put at the interface by hand. The potentials have no explicit long-range electrostatics. PET-MAD's energies favour large dipoles more than r²SCAN's do, so it probably exaggerates differences between layers. The slab's free faces can set its gap. The melt's height is fixed by an assumed volume for each oxide, which the added thickness mostly repeats.", "note": "This is one small glass. Its step scatters from glass to glass by 0.6 to 1.2 V, depending on the layer, so only the mean of many is a prediction. A state's shares are as the DFT code divides it among the atoms, and another division would give other shares.", "zero_of_the_shifts": "The blank only adds HfO₂ to HfO₂, which should shift nothing, yet its vacuum step lies 0.26 ± 0.05 V from that of the stack with no layer, for an unknown cause. So the zero of these shifts is unsure by about that much, and those from the blank were mostly more negative than the measured ones.", "threshold_shift_of_all_cells_V": {"mean": -0.338, "standard_error": 0.061, "cells": 125, "mean_from_the_stack_with_no_layer": -0.088}, "r2SCAN": {"vacuum_step_hafnia_less_silica_eV": -1.596, "slab_gap_eV": 1.737, "highest_filled_state_shares": {"O": 0.95, "Si": 0.0, "Hf": 0.04, "Ce": 0.0, "Be": 0.0}, "lowest_empty_state_shares": {"O": 0.04, "Si": 0.0, "Hf": 0.0, "Ce": 0.96, "Be": 0.0}, "threshold_shift_V": 0.621, "largest_force_left_eV_per_angstrom": 0.082, "dopants": {"Be": {"effective_coordination_number": 3.1, "oxygen_bond_angstrom": 1.571, "share_of_its_oxygens_on_Si": 0.5, "share_of_its_oxygens_on_Hf": 0.42}, "Ce": {"effective_coordination_number": 5.51, "oxygen_bond_angstrom": 2.276, "share_of_its_oxygens_on_Si": 0.22, "share_of_its_oxygens_on_Hf": 0.7}}, "Si_O_Si_bridges": 43, "oxygens_on_one_Si": 10, "O_O_bonds": 0}, "structure_from_the_learned_potentials": {"cell_angstrom": [10.5, 10.5, 29.0], "elements": "O O O O O O Si O Si Si Si O O O O O Si Si Si O O O O O O Si Si Si O O O Si O O O O Si O O O O Si O O O O Si Si O O Si Si O O Si O O O O O Si Si Si Si O O O Si O O O Si O O Hf O O Hf O Hf O O O Hf O Hf O O O O Hf O Hf Hf Hf Hf O O O O O O Hf O O O Hf O Hf O O O O Hf O O Hf Hf O O O Hf O O Hf O Hf O O O Hf Hf O O O Hf Hf O O O O Hf O O O O Ce O O O Ce O O Be Be Be O Ce O O O O Be Ce", "tags": "10111001101101000101001001100010000101111001000010001111001111100101010121112212222122111221211121121122211112112222121221122112211122122111222111111111111111111111", "positions_angstrom": [[7.862, 2.496, 10.152], [5.072, 6.774, 6.685], [7.775, 4.809, 11.416], [2.821, 8.529, 10.461], [7.978, 1.242, 15.097], [7.881, 7.636, 6.347], [1.552, 8.604, 6.69], [5.437, 9.111, 10.364], [4.38, 4.974, 9.901], [4.148, 9.952, 6.522], [9.08, 0.361, 14.148], [5.828, 4.216, 9.726], [2.979, 3.093, 6.592], [5.627, 4.404, 15.37], [3.766, 5.393, 8.414], [9.77, 1.144, 8.779], [4.413, 2.364, 6.823], [7.886, 8.635, 12.657], [8.202, 1.289, 9.183], [1.491, 2.965, 12.166], [1.189, 4.68, 8.174], [5.832, 3.13, 6.515], [3.453, 6.974, 17.792], [2.469, 7.542, 7.554], [9.342, 5.638, 5.626], [1.225, 8.3, 10.632], [4.01, 9.459, 11.0], [9.357, 4.074, 6.073], [6.7, 7.83, 8.539], [0.802, 9.751, 7.553], [0.968, 6.862, 9.929], [0.252, 5.694, 9.035], [4.373, 0.968, 5.975], [9.897, 6.681, 8.034], [2.63, 5.498, 6.091], [7.785, 8.212, 11.067], [3.447, 0.871, 8.976], [9.546, 3.385, 12.578], [0.554, 9.681, 10.049], [4.636, 6.204, 10.955], [3.379, 3.911, 10.654], [7.42, 2.819, 6.795], [1.883, 1.278, 8.793], [1.504, 8.7, 16.475], [0.444, 3.66, 5.985], [4.423, 2.023, 8.412], [1.805, 4.212, 6.717], [0.62, 0.262, 8.793], [6.408, 8.507, 13.328], [3.784, 10.035, 8.115], [9.432, 7.019, 6.494], [6.34, 7.835, 6.961], [8.894, 1.393, 19.918], [9.977, 4.707, 10.06], [6.928, 8.856, 9.83], [5.558, 0.72, 13.384], [8.34, 2.939, 5.387], [7.462, 1.465, 7.728], [0.818, 8.159, 12.202], [3.76, 0.537, 10.558], [2.957, 3.675, 12.232], [9.39, 4.672, 11.584], [10.469, 7.149, 13.181], [3.541, 6.37, 7.14], [8.438, 3.956, 7.471], [7.641, 10.301, 9.587], [2.795, 9.296, 5.817], [6.848, 3.592, 10.838], [5.598, 9.187, 6.397], [10.353, 1.205, 13.631], [0.24, 7.899, 5.95], [0.354, 2.73, 13.307], [7.732, 3.173, 21.595], [3.238, 10.164, 17.891], [2.247, 6.627, 19.458], [3.865, 2.612, 13.059], [7.731, 10.174, 21.595], [3.893, 1.419, 22.092], [1.105, 1.561, 19.714], [1.228, 6.668, 23.187], [7.776, 1.421, 23.552], [10.26, 6.67, 21.793], [10.259, 3.17, 21.795], [7.413, 3.129, 19.39], [2.523, 4.919, 23.563], [1.228, 3.168, 23.188], [2.889, 4.866, 16.232], [0.899, 6.37, 17.657], [8.799, 6.484, 17.885], [7.775, 4.92, 23.55], [6.482, 3.168, 23.182], [3.61, 8.453, 19.966], [9.145, 4.919, 22.08], [2.246, 3.288, 19.563], [4.85, 8.468, 18.343], [7.462, 10.22, 19.44], [0.082, 1.419, 23.608], [5.895, 10.148, 17.859], [8.803, 8.494, 19.709], [5.336, 1.418, 23.613], [10.201, 5.811, 12.345], [1.108, 8.258, 19.606], [1.228, 10.168, 23.188], [0.081, 4.92, 23.609], [2.482, 6.672, 21.606], [6.099, 2.872, 17.628], [10.062, 4.907, 18.368], [8.831, 4.94, 19.974], [4.759, 1.372, 18.193], [10.258, 10.168, 21.796], [0.912, 3.364, 17.795], [3.627, 1.34, 19.946], [5.006, 10.168, 21.8], [6.482, 6.667, 23.181], [2.523, 1.422, 23.564], [5.335, 8.417, 23.613], [2.105, 10.122, 19.606], [9.146, 1.419, 22.08], [8.899, 3.208, 17.986], [2.48, 3.173, 21.605], [7.733, 6.672, 21.595], [7.426, 6.697, 19.403], [0.741, 6.831, 14.552], [2.523, 8.421, 23.562], [3.895, 8.418, 22.09], [6.055, 6.916, 17.794], [10.252, 1.569, 18.213], [5.335, 4.918, 23.613], [7.774, 8.42, 23.549], [3.815, 7.268, 14.859], [2.181, 6.794, 15.934], [2.273, 2.875, 16.148], [0.081, 8.417, 23.61], [5.006, 3.168, 21.8], [6.382, 4.884, 19.337], [6.482, 10.167, 23.182], [9.146, 8.418, 22.079], [1.014, 4.958, 19.801], [6.297, 8.462, 19.771], [9.346, 9.81, 15.391], [5.007, 6.668, 21.798], [3.893, 4.918, 22.092], [2.48, 10.175, 21.606], [3.58, 4.966, 19.89], [8.58, 0.148, 17.722], [6.297, 1.421, 19.672], [10.132, 8.346, 17.699], [4.098, 9.169, 12.582], [0.553, 10.173, 18.277], [3.076, 5.123, 12.982], [4.918, 4.93, 17.487], [4.12, 1.797, 15.996], [1.281, 1.156, 16.591], [1.817, 10.188, 16.92], [5.408, 9.722, 13.248], [5.021, 1.827, 12.407], [6.113, 2.844, 12.035], [5.853, 2.448, 14.887], [3.477, 3.047, 18.016], [8.968, 7.724, 13.425], [0.978, 3.302, 14.684], [8.396, 10.176, 12.847], [8.389, 0.196, 16.221], [4.492, 6.722, 13.032]]}, "structure_after_r2SCAN": {"cell_angstrom": [10.5, 10.5, 29.0], "elements": "O O O O O O Si O Si Si Si O O O O O Si Si Si O O O O O O Si Si Si O O O Si O O O O Si O O O O Si O O O O Si Si O O Si Si O O Si O O O O O Si Si Si Si O O O Si O O O Si O O Hf O O Hf O Hf O O O Hf O Hf O O O O Hf O Hf Hf Hf Hf O O O O O O Hf O O O Hf O Hf O O O O Hf O O Hf Hf O O O Hf O O Hf O Hf O O O Hf Hf O O O Hf Hf O O O O Hf O O O O Ce O O O Ce O O Be Be Be O Ce O O O O Be Ce", "tags": "10111001101101000101001001100010000101111001000010001111001111100101010121112212222122111221211121121122211112112222121221122112211122122111222111111111111111111111", "positions_angstrom": [[7.829, 2.461, 10.191], [5.072, 6.774, 6.685], [7.667, 4.82, 11.394], [2.816, 8.533, 10.429], [8.153, 1.428, 14.646], [7.881, 7.636, 6.347], [1.552, 8.604, 6.69], [5.417, 9.145, 10.307], [4.478, 5.01, 9.829], [4.148, 9.952, 6.522], [9.239, 0.475, 13.767], [5.875, 4.189, 9.572], [2.979, 3.093, 6.592], [5.694, 4.78, 14.702], [3.766, 5.393, 8.414], [9.77, 1.144, 8.779], [4.413, 2.364, 6.823], [7.899, 8.717, 12.554], [8.202, 1.289, 9.183], [1.432, 3.22, 11.856], [1.189, 4.68, 8.174], [5.832, 3.13, 6.515], [3.571, 7.286, 17.346], [2.469, 7.542, 7.554], [9.342, 5.638, 5.626], [1.225, 8.301, 10.593], [4.001, 9.454, 10.982], [9.357, 4.074, 6.073], [6.7, 7.83, 8.539], [0.802, 9.751, 7.553], [0.982, 6.839, 9.931], [0.252, 5.694, 9.035], [4.373, 0.968, 5.975], [9.897, 6.681, 8.034], [2.63, 5.498, 6.091], [7.737, 8.168, 11.02], [3.447, 0.871, 8.976], [9.462, 3.387, 12.425], [0.547, 9.681, 10.031], [4.832, 6.224, 10.856], [3.478, 3.967, 10.573], [7.42, 2.819, 6.795], [1.883, 1.278, 8.793], [1.68, 9.018, 15.941], [0.444, 3.66, 5.985], [4.423, 2.023, 8.412], [1.805, 4.212, 6.717], [0.62, 0.262, 8.793], [6.47, 8.702, 13.305], [3.784, 10.035, 8.115], [9.432, 7.019, 6.494], [6.34, 7.835, 6.961], [9.0, 1.768, 19.392], [9.875, 4.729, 9.986], [6.906, 8.866, 9.798], [5.487, 0.834, 13.255], [8.34, 2.939, 5.387], [7.462, 1.465, 7.728], [0.742, 8.197, 12.137], [3.748, 0.552, 10.567], [2.915, 3.852, 12.092], [9.288, 4.709, 11.492], [10.391, 7.18, 13.08], [3.541, 6.37, 7.14], [8.438, 3.956, 7.471], [7.643, 10.298, 9.574], [2.795, 9.296, 5.817], [6.793, 3.586, 10.763], [5.598, 9.187, 6.397], [10.55, 1.266, 13.276], [0.24, 7.899, 5.95], [0.373, 2.85, 13.026], [7.818, 3.526, 21.062], [3.395, 10.475, 17.37], [2.331, 6.961, 18.976], [3.669, 2.726, 13.013], [7.817, 10.528, 21.063], [3.979, 1.773, 21.56], [1.21, 1.899, 19.198], [1.314, 7.022, 22.655], [7.861, 1.775, 23.02], [10.346, 7.024, 21.261], [10.345, 3.524, 21.263], [7.557, 3.467, 18.845], [2.608, 5.272, 23.031], [1.314, 3.522, 22.655], [3.028, 5.155, 15.818], [1.036, 6.717, 17.224], [8.925, 6.815, 17.365], [7.861, 5.274, 23.018], [6.568, 3.521, 22.649], [3.715, 8.815, 19.444], [9.231, 5.273, 21.547], [2.363, 3.623, 19.03], [4.965, 8.81, 17.82], [7.561, 10.562, 18.934], [0.168, 1.772, 23.075], [6.046, 10.481, 17.33], [8.9, 8.832, 19.17], [5.422, 1.771, 23.08], [10.088, 5.836, 12.273], [1.203, 8.613, 19.093], [1.314, 10.521, 22.655], [0.167, 5.274, 23.077], [2.568, 7.026, 21.073], [6.264, 3.218, 17.048], [10.19, 5.234, 17.843], [8.924, 5.269, 19.43], [4.895, 1.705, 17.678], [10.344, 10.522, 21.264], [1.068, 3.688, 17.275], [3.728, 1.674, 19.413], [5.092, 10.522, 21.268], [6.568, 7.021, 22.648], [2.608, 1.776, 23.032], [5.421, 8.771, 23.08], [2.232, 10.464, 19.078], [9.231, 1.773, 21.548], [9.043, 3.541, 17.44], [2.566, 3.527, 21.072], [7.819, 7.026, 21.062], [7.533, 7.031, 18.862], [0.684, 6.878, 14.428], [2.609, 8.775, 23.029], [3.98, 8.772, 21.558], [6.166, 7.254, 17.261], [10.407, 1.904, 17.686], [5.421, 5.272, 23.08], [7.86, 8.774, 23.017], [4.066, 7.459, 14.644], [2.31, 7.1, 15.545], [2.473, 3.152, 15.615], [0.167, 8.771, 23.077], [5.092, 3.522, 21.268], [6.484, 5.214, 18.779], [6.568, 10.521, 22.65], [9.232, 8.772, 21.547], [1.104, 5.273, 19.306], [6.393, 8.795, 19.25], [9.459, 9.969, 15.051], [5.092, 7.021, 21.266], [3.979, 5.272, 21.559], [2.566, 10.528, 21.073], [3.68, 5.309, 19.352], [8.712, 0.482, 17.271], [6.41, 1.782, 19.141], [10.249, 8.682, 17.203], [4.12, 9.177, 12.548], [0.711, 10.511, 17.727], [3.114, 5.293, 12.826], [5.014, 5.284, 16.991], [4.344, 2.091, 15.578], [1.503, 1.469, 16.09], [1.988, 10.493, 16.407], [5.373, 9.816, 13.2], [4.792, 1.873, 12.331], [5.927, 2.933, 11.95], [6.074, 2.73, 14.492], [3.638, 3.378, 17.515], [8.907, 7.767, 13.374], [0.958, 3.525, 14.357], [8.53, 10.225, 12.528], [8.486, 0.417, 15.802], [4.847, 6.594, 12.989]]}, "run_times": ["melt and quench of 2 cells with the learned potential PET-MAD, 64 runs (164 atoms): 2,115 to 5,025 s each on 4 vCPUs (AMD EPYC, Intel Xeon).", "r²SCAN relaxation, 128 runs (164 atoms): 393 to 2,494 s each on 16 vCPUs (AMD EPYC, Intel Xeon).", "HSE06 single point, 4 runs (164 atoms): 397 to 763 s each on 16 vCPUs (AMD EPYC)."]}